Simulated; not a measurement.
{"formula": "Hf2Ni3Rh3", "space_group": "Pmmm", "property": "surface energy and work function", "of": {"face": "(1 1 2)", "termination": "Hf2Ni3Rh3, with Hf2Ni3Rh3 at 2.21 Å beneath it as cut"}, "method": {"name": "r²SCAN on a slab", "program": "dft", "known_error": "In our r²SCAN tests on four faces of Fe and Ni, work functions were 0.25 to 1.0 eV too low, and Fe's mean surface energy matched measurement; other magnets' are untested."}, "notes": ["The slab was started in the crystal's magnetic order, and no other was tried at the face.", "The surface stress is rough: in our test on one face of a metal, it went from 0.8 to 1.9 N/m with the mesh and the thickness.", "The moments are sizes, for each element's outermost atoms, however deep those lie. Each is within a sphere whose radius is about 0.4 of its atom's shortest bond, so a change in that bond at the face changes the value by that alone.", "The cut breaks 15.8 Ni–Rh (2.67 to 2.73 Å), 11.9 Hf–Ni (2.69 to 2.73 Å), 11.9 Hf–Rh (2.67 to 2.70 Å), 4.0 Ni–Ni (2.65 Å) and 4.0 Rh–Rh (2.73 Å) bonds per nm², for the two new faces together.", "The slab is bare and stoichiometric. A learned potential (PET-OMat) chose its cut and starting positions, from which r²SCAN relaxed it. A reconstruction may have been missed, and no other thickness was tried.", "The values leave out spin–orbit coupling.", "The remaining notes are on the crystal's structure and ground state.", "r²SCAN can give a metal moments that are too large, or that the real one lacks, and can choose the wrong order."], "structure": {"cell": {"a": 3.839, "b": 3.883, "c": 7.484}, "sites": [["Hf", "2q", 0, 0, 0.2489], ["Ni", "1e", 0, 0.5, 0], ["Ni", "2t", 0.5, 0.5, 0.2446], ["Rh", "1b", 0.5, 0, 0], ["Rh", "1d", 0.5, 0, 0.5], ["Rh", "1g", 0, 0.5, 0.5]], "relaxed_in": "r²SCAN", "starting_structure": "a calculated one, made by putting other elements into a structure from the Materials Project or the Crystallography Open Database and relaxing it with the learned potential PET-OMat", "slab": {"atoms": 40, "thickness_A": 11.0, "surface_cell": {"a": 5.46, "b": 9.26, "gamma": 90.4}}}, "values": {"surface_energy_J_per_m2": 2.31, "work_function_eV": 4.57, "tensile_surface_stress_averaged_over_directions_N_per_m": 1.8, "outer_atoms_move_out_from_slab_middle_A": {"Ni": -0.11, "Hf": -0.06, "Rh": -0.03}, "moment_within_spheres_of_topmost_atoms_μB": {"Ni": 0.6}, "their_moment_within_spheres_in_the_crystal_μB": {"Ni": 0.53}}, "ground_state": {"method": "r²SCAN", "program": "dft", "energy_above_hull_meV_per_atom": 0, "magnetic_order": "ferromagnetic"}, "run_times": {"this_property": ["The learned potential PET-OMat, first guess at the structure, which DFT may not use (8 atoms): 11 s on 4 vCPUs (AMD EPYC).", "The learned potential PET-OMat, screening and relaxations of candidate slabs, 3 runs (at most 96 atoms): from 16 s (1 face) to 77 s (12 faces) on 16 vCPUs, summing to 2.1 min.", "r²SCAN relaxation in a fixed cell, 4 runs (spin-polarised, cell with vacuum): from 58 s (16 atoms, 100 k-points, 4 steps) to 95 s (40 atoms, 28 k-points, 4 steps) on 16 vCPUs, summing to 5.1 min.", "r²SCAN single point, 7 runs (spin-polarised): from 21 s (8 atoms, 1,890 k-points) to 4.8 min (40 atoms, 60 k-points, cell with vacuum) on 16 vCPUs, summing to 10 min.", "Together these used 4.6 vCPU-hours.", "These runs were for 4 cuts of its faces together."]}}